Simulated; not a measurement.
{"formula": "CdBeSe2", "space_group": "I-42d", "property": "lattice thermal conductivity", "of": {"temperature_K": 600}, "method": {"name": "the phonons' Boltzmann equation with three-phonon, four-phonon and isotope scattering, and wave-like tunnelling between branches, on forces from r²SCAN", "program": "The DFT code, phono3py 4.13 and FourPhonon 1.3, with our own scripts for the force constants", "known_error": "In our test of r²SCAN near 300 K on 44 crystals that are bonded in three dimensions, it lay typically 13% above single crystals' measured values and 50% above polycrystals', and one in ten was off by a factor of 2."}, "notes": ["Cd and Be are ordered here on sites with like surroundings, over which a real sample may mix them at random. The conductivity is the ordered model's. Scattering by disorder is left out, so the disordered alloy's may be several times lower, above all where it mixes unlike masses.", "The conductivity is a mean over directions, for the perfect lattice as it is at 0 K, whether or not that survives to this temperature.", "The force constants were fitted to the forces in 140 randomly displaced supercells, with Born charges found by perturbation theory with r²SCAN.", "The strongest bonds set the cubic forces' share, which says little of a loosely held atom.", "The carriers' medians are weighted by the heat that each mode carries, and that of the free path needn't be the product of the other two. These medians follow whichever modes still carry the heat, so more scattering can raise them.", "Branches are counted from the lowest at each wavevector.", "The phonons' mesh has 1,210 wavevectors, and a listed mode's share of the heat is that of all its equivalent wavevectors together. The modes nearest Γ also stand for the longer waves that the mesh misses, so their shares, and those of the lowest frequencies, depend on the mesh. The four-phonon rates are sampled at random, so the lifetime and share of a mode that is scattered mostly that way can be far off.", "Tunnelling between branches is in the conductivity, and is left out of the shares of the heat and of the medians.", "The grains' walls are taken to scatter every phonon. The values by axis within one grain have the bulk crystal's tunnelling.", "Wavevectors q are in the reciprocal axes of the conventional cell.", "The remaining notes are on the crystal's structure and ground state.", "The gap in r²SCAN is typically 20 to 30% too narrow, by our tests."], "structure": {"cell": {"a": 5.731, "c": 10.8}, "sites": [["Cd", "4a", 0, 0, 0], ["Be", "4b", 0, 0, 0.5], ["Se", "8d", 0.3088, 0.25, 0.125]], "relaxed_in": "r²SCAN", "starting_structure": "a calculated one from the Alexandria database"}, "values": {"conductivity_W_per_m_K": 3.2, "conductivity_by_axis_W_per_m_K": {"a": 3.4, "b": 3.4, "c": 2.8}, "isotopically_pure_conductivity_W_per_m_K": 3.2, "conductivity_in_100_nm_grains_W_per_m_K": 1.8, "conductivity_by_axis_within_one_100_nm_grain_W_per_m_K": {"a": 2.0, "b": 2.0, "c": 1.5}, "frequency_below_which_heat_is_carried_in_100_nm_grains_cm-1": {"50%": 44, "90%": 156}, "percent_of_heat_by_the_lowest_three_branches_in_100_nm_grains": 65, "lattice_thermal_diffusivity_mm2_per_s": 1.8, "isochoric_heat_capacity_MJ_per_m3_K": 1.81, "heat_carriers": {"median_free_path_nm": 70, "median_speed_km_per_s": 2.2, "median_lifetime_ps": 31, "percent_of_heat_capacity_that_carries_half_the_heat": 0.45}, "frequency_below_which_heat_is_carried_cm-1": {"50%": 33, "90%": 123}, "percent_of_heat_by_frequency_cm-1": {"0 to 20": 19, "20 to 40": 45, "40 to 60": 16, "60 to 80": 8, "80 to 100": 1, "100 to 120": 1, "120 to 140": 3, "140 to 160": 2, "160 to 180": 2, "over 180": 3}, "percent_of_heat_by_branch": {"1": 31, "2": 24, "3": 25, "4": 2, "5": 5, "6": 2, "7 to 24": 11}, "modes_that_carry_the_most_heat": [{"branch": 3, "at": "q = (1/11, 0, 0)", "equivalent_wavevectors": 4, "frequency_cm-1": 23, "speed_km_per_s": 4.2, "lifetime_ps": 86, "percent_of_heat": 6.7}, {"branch": 3, "at": "q = (1/11, 0, 1/5)", "equivalent_wavevectors": 8, "frequency_cm-1": 35, "speed_km_per_s": 4.0, "lifetime_ps": 37, "percent_of_heat": 5.0}, {"branch": 1, "at": "q = (1/11, 0, 0)", "equivalent_wavevectors": 4, "frequency_cm-1": 13, "speed_km_per_s": 2.4, "lifetime_ps": 170, "percent_of_heat": 4.3}, {"branch": 3, "at": "q = (0, 0, 1/5)", "equivalent_wavevectors": 2, "frequency_cm-1": 24, "speed_km_per_s": 3.7, "lifetime_ps": 100, "percent_of_heat": 3.7}, {"branch": 2, "at": "q = (1/11, 0, 0)", "equivalent_wavevectors": 4, "frequency_cm-1": 14, "speed_km_per_s": 2.6, "lifetime_ps": 130, "percent_of_heat": 3.5}, {"branch": 1, "at": "q = (1/11, 0, 1/5)", "equivalent_wavevectors": 8, "frequency_cm-1": 15, "speed_km_per_s": 1.8, "lifetime_ps": 120, "percent_of_heat": 3.3}, {"branch": 3, "at": "q = (1/11, 1/11, 0)", "equivalent_wavevectors": 4, "frequency_cm-1": 33, "speed_km_per_s": 4.2, "lifetime_ps": 41, "percent_of_heat": 2.8}, {"branch": 1, "at": "q = (1/11, 1/11, 0)", "equivalent_wavevectors": 4, "frequency_cm-1": 15, "speed_km_per_s": 2.0, "lifetime_ps": 170, "percent_of_heat": 2.6}], "heat_capacity_weighted_anharmonic_linewidth_percent_of_frequency": 2.3, "cubic_forces_at_classical_thermal_displacements_percent_of_harmonic": 28, "four_phonon_percent_of_heat_carrying_phonons_scattering": 18, "tunnelling_percent_of_conductivity": 5}, "ground_state": {"method": "r²SCAN", "program": "dft", "energy_above_hull_meV_per_atom": 29, "magnetic_order": "none"}, "notes_on_the_results": {"notes": ["The conductivity would be 24% higher without four-phonon scattering, and 1% lower in the relaxation-time approximation.", "Our own correction for the longest sound waves, which phono3py's mesh samples poorly, gives 16% of the conductivity.", "Tunnelling isn't calculated again for the mean values without four-phonon scattering, with one isotope of each element and in grains, but is held at 0.15 W/(m K).", "By the fitted force constants, the lowest optical mode at Γ is 61 cm⁻¹, moving the atoms mostly perpendicular to c, with 66% of its kinetic energy on Cd and 34% on Se; and the lowest mode of the waves that double the cell, at the zone-boundary point q = (0, 0, 1), is 47 cm⁻¹, moving the atoms mostly perpendicular to c, with 65% of its kinetic energy on Cd and 35% on Se.", "A separate calculation of its harmonic spectrum, by frozen waves, found no imaginary mode at its own wavevectors."]}, "run_times": {"this_property": ["Drawing of randomly displaced supercells: 1 s on 4 vCPUs (Intel Xeon).", "r²SCAN single point, 54 runs: from 8 s (40 atoms, 9 k-points) to 27 s (40 atoms, 16 k-points) on 16 vCPUs, summing to 14 min.", "r²SCAN single point, 90 runs: from 17 s (24 atoms, 9 k-points) to 52 s (32 atoms, 12 k-points) on 4 vCPUs (AMD EPYC), summing to 47 min.", "r²SCAN DFPT permittivity and Born charges with their ground state (8 atoms, 5×5×5 k-mesh, further k-points of its own for the field's response): 24 s on 16 vCPUs (AMD EPYC).", "phono3py and FourPhonon, phonon Boltzmann transport with three-phonon scattering and randomly sampled four-phonon processes, after a fit of force constants to given forces (8 atoms, 1,210 three-phonon q-points): 3.8 min on 16 vCPUs (AMD EPYC).", "Together these used 8.1 vCPU-hours."]}}